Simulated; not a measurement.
{"formula": "BaSr4Al9", "space_group": "R-3m", "property": "electric field gradients and quadrupole couplings", "method": {"name": "r²SCAN", "program": "dft", "known_error": "In our tests on 74 crystals, 83 quadrupole couplings of various elements lay typically 10% from the measured ones, and within 25% four times in five, though small ones can be far off."}, "notes": ["The gradients are for atoms at rest. Vzz is the tensor's principal value of largest size. A coupling is the size of eQVzz/h, for the isotope's tabulated quadrupole moment Q (Stone, IAEA, INDC(NDS)-0833, 2021). A site's number counts its element's sites in the structure's order."], "caution": "Some of these results are doubtful; see the notes after them.", "structure": {"cell": {"a": 5.895, "c": 35.868}, "sites": [["Ba", "3a", 0, 0, 0], ["Sr", "6c", 0, 0, 0.1829], ["Sr", "6c", 0, 0, 0.2822], ["Al", "3b", 0, 0, 0.5], ["Al", "6c", 0, 0, 0.3778], ["Al", "18h", 0.1625, 0.8375, 0.1016]], "relaxed_in": "r²SCAN", "starting_structure": "a calculated one, made by putting other elements into a structure from the Materials Project or the Crystallography Open Database and relaxing it with the learned potential PET-OMat"}, "values": {"sites": {"Ba": {"Vzz_1e21_V_per_m2": -3.48, "asymmetry": 0.0, "isotope": "137Ba", "quadrupole_coupling_size_MHz": 19.9, "highest_NQR_line_MHz": 9.93}, "Sr1": {"Vzz_1e21_V_per_m2": 1.41, "asymmetry": 0.0, "isotope": "87Sr", "quadrupole_coupling_size_MHz": 10.4, "highest_NQR_line_MHz": 1.74}, "Sr2": {"Vzz_1e21_V_per_m2": 2.06, "asymmetry": 0.0, "isotope": "87Sr", "quadrupole_coupling_size_MHz": 15.2, "highest_NQR_line_MHz": 2.53}, "Al1": {"Vzz_1e21_V_per_m2": 0.3, "asymmetry": 0.0, "Vzz_axis": "along c", "isotope": "27Al", "quadrupole_coupling_size_MHz": 1.05, "highest_NQR_line_MHz": 0.316}, "Al2": {"Vzz_1e21_V_per_m2": -0.47, "asymmetry": 0.0, "Vzz_axis": "along c", "isotope": "27Al", "quadrupole_coupling_size_MHz": 1.67, "highest_NQR_line_MHz": 0.5}, "Al3": {"Vzz_1e21_V_per_m2": 1.43, "asymmetry": 0.68, "Vzz_axis": "at 74° to its shortest bond (to Al)", "isotope": "27Al", "quadrupole_coupling_size_MHz": 5.06, "highest_NQR_line_MHz": 1.41}}}, "ground_state": {"method": "r²SCAN", "program": "dft", "energy_above_hull_meV_per_atom": 0, "magnetic_order": "none"}, "notes_on_the_results": {"notes": ["By Löwdin's projections, Al1's p orbital along the axis of Vzz holds 0.66 electrons, and the two across it 0.74 each on average; Al2's p orbital along the axis of Vzz holds 0.80 electrons, and the two across it 0.76 each on average; Al3's p orbital along the axis of Vzz holds 0.64 electrons, and the two across it 0.77 each on average. These counts move charge from anions to cations, so they compare only between sites with like neighbours, and to about 0.03 electron. In our tests an imbalance of under 0.2 electron followed the gradient poorly.", "At Ba, Sr1 and Sr2, a coarser mesh of k-points may change the gradient by up to a quarter, or by 0.04 × 10²¹ V/m² where it is small."]}, "run_times": {"this_property": ["r²SCAN single point with electric field gradients, 2 runs (14 atoms): 8 s (338 k-points) and 10 s (578 k-points) on 16 vCPUs (AMD EPYC).", "r²SCAN single point (14 atoms, 338 k-points): 13 s on 16 vCPUs (AMD EPYC).", "Together these used 8.3 vCPU-minutes."]}}